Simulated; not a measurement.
{"formula": "Rb3Ca2SnCl9", "space_group": "P-3m1", "property": "Mössbauer parameters", "of": {"nucleus": "119Sn"}, "method": {"name": "r²SCAN+rVV10", "program": "dft", "known_error": "In our tests its isomer shifts missed 27 measured ones by 0.12 mm/s on average, and its splittings were typically a quarter off, and too large for tin(II)."}, "notes": ["The parameters are for atoms at rest. Velocities are for the γ ray of 23.87 keV. The splitting has the sign of eQVzz, for the excited level's tabulated quadrupole moment Q of −132 mb (Stone, IAEA, INDC(NDS)-0833, 2021).", "The isomer shift is against CaSnO₃ or SnO₂, from the density at the nucleus by a straight line that is fitted to the measured shifts of 27 sites. How well it ranks similar crystals hasn't been tested.", "Spin–orbit coupling is left out, which can move the gradients at and beside Sn. In our tests it moved some heavy elements' by next to nothing, and Bi's in Bi₂Se₃ by over half.", "The remaining notes are on the crystal's structure and ground state.", "The gap of a halide in r²SCAN+rVV10 is typically 25 to 35% too narrow, by our tests.", "With spin–orbit coupling a gap in r²SCAN+rVV10 is usually too narrow, so it needn't be nearer the real one than the gap without."], "values": {"sites": {"Sn": {"isomer_shift_mm_per_s": 4.44, "quadrupole_splitting_mm_per_s": 0.02, "Vzz_1e21_V_per_m2": -0.199, "asymmetry": 0, "Vzz_axis": "along c"}}}, "structure": {"cell": {"a": 7.632, "c": 9.359}, "sites": [["Rb", "1a", 0, 0, 0], ["Rb", "2d", "1/3", "2/3", 0.3364], ["Ca", "2d", "1/3", "2/3", 0.8397], ["Sn", "1b", 0, 0, 0.5], ["Cl", "3e", 0.5, 0, 0], ["Cl", "6i", 0.17, 0.83, 0.6717]], "relaxed_in": "r²SCAN+rVV10", "starting_structure": "a calculated one from the Alexandria database"}, "ground_state": {"method": "r²SCAN+rVV10", "program": "dft", "energy_above_hull_meV_per_atom": 51, "magnetic_order": "none"}, "notes_on_the_results": {"notes": ["By Löwdin's projections, Sn's valence shell holds 1.93 s and 1.35 p electrons, of which the p orbital along the axis of Vzz holds 0.45 electrons, and the two across it 0.45 each on average. These counts move charge from anions to cations, so they compare only between sites with like neighbours, and to about 0.03 electron. In our tests an imbalance of under 0.2 electron followed the gradient poorly. In a few test crystals an s electron was worth about +3.6 mm/s of shift, and a p electron −0.4."]}, "run_times": {"this_property": ["r²SCAN+rVV10 single point with electric field gradients (15 atoms, 100 k-points): 26 s on 4 vCPUs (Intel Xeon).", "r²SCAN+rVV10 single point (15 atoms, 100 k-points): 34 s on 4 vCPUs (Intel Xeon).", "Together these used 4.0 vCPU-minutes."]}}